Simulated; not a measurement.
{"formula": "BaRh2Al5", "space_group": "Immm", "property": "Bader charges", "method": {"name": "r²SCAN, with Bader's analysis of the density", "program": "our DFT code", "known_error": "In our tests on over 100 crystals, our DFT code's and VASP's mean charges of an element differed by 0.01 e in the median, and by about 0.3 e at most, in perchlorates, where our DFT code's match a calculation with all the electrons."}, "notes": ["Sites are numbered by element in the order of the structure's list, and are given only where an element's atoms differ by 0.05 e or more.", "A Bader charge is not an oxidation state: in a salt it's usually smaller, and in an alloy it also counts how the atoms share the space.", "Our own script averages the atoms' charges, and gives any maximum of the density on a bond between two like atoms of a non-metal or metalloid to those atoms.", "Electrons between the atoms, as in an electride, count as an atom's unless the density has a maximum there."], "values": {"mean_charges_e": {"Ba": 1.19, "Rh": -3.94, "Al": 1.34}, "charges_of_unlike_sites_e": {"Al1": 1.48, "Al2": 1.3}, "mean_basin_volumes_Å3": {"Ba": 26.4, "Rh": 36.5, "Al": 12.0}}, "structure": {"cell": {"a": 4.174, "b": 7.263, "c": 10.504}, "sites": [["Ba", "2a", 0, 0, 0], ["Rh", "4j", 0.5, 0, 0.2764], ["Al", "2d", 0.5, 0, 0.5], ["Al", "8l", 0, 0.1879, 0.3282]], "relaxed_in": "r²SCAN", "starting_structure": "a calculated one from the Alexandria database"}, "ground_state": {"method": "r²SCAN", "program": "our DFT code", "energy_above_hull_meV_per_atom": 43, "magnetic_order": "none"}, "run_times": {"this_property": ["Our DFT code, r²SCAN single point with Bader charges (8 atoms, 540 k-points): 20 s on 4 vCPUs (AMD EPYC)."]}}